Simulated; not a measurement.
{"material": "amorphous SiO₂/largely crystalline HfO₂ with an oxide layer of 50% Al and 50% Sc", "family": "dipole layers between amorphous silica and largely crystalline hafnia", "design": {"dopant": "Sc", "codopant": "Al", "share": 50}, "added_cations_1e14_per_cm2": {"Al": 3.63, "Sc": 3.63}, "method": "Learned potentials made this structure. NEP89 quenched the two films, and PET-MAD relaxed them, and then, with every mass set to 25 u, melted the middle of the stack at 5000 K, held it at 3200 K for 4.5 ps, cooled it to 1400 K in 9 ps and then to 100 K, and relaxed it. r²SCAN at 500 eV (PAW, Γ point, dipole correction) then relaxed it for up to 12 steps, towards 0.12 eV/Å. Atoms tagged 0 stayed where the potentials put them, and those tagged 2 moved as one body. The undoped stacks' and crystalline oxides' values were calculated beforehand in the DFT code, with the same PAW files. A threshold shift is the vacuum step of a blank, which is the same stack with a layer of HfO₂, less this stack's.", "check_against_measurements": "This method missed its check: for six elements, differences between mean shifts were 0.32 V off, where 0.25 was allowed and predicting no change gives 0.44. That supports a large change's direction, and not its size. The other quantities are unchecked. Measured with Al alone, in other stacks: +40 mV for each 10¹⁴/cm² (Suarez-Segovia et al., IEEE Electron Device Letters), and +0.12 V for 0.56 nm of its oxide (Zheng et al., IEEE Transactions on Electron Devices, 2022). Measured with Sc alone, in other stacks: −0.05 V for a whole film of its oxide, with fixed charge taken out (Adachi et al., ECS Transactions 11(4), 157, 2007).", "limits": "There is no silicon channel, gate metal or fixed charge, and the layer was put at the interface by hand. The potentials have no explicit long-range electrostatics. PET-MAD's energies favour large dipoles more than r²SCAN's do, so it probably exaggerates differences between layers. The slab's free faces can set its gap. The melt's height is fixed by an assumed volume for each oxide, which the added thickness mostly repeats.", "note": "This is one small glass. Its step scatters from glass to glass by 0.6 to 1.2 V, depending on the layer, so only the mean of many is a prediction. A state's shares are as the DFT code divides it among the atoms, and another division would give other shares.", "zero_of_the_shifts": "The blank only adds HfO₂ to HfO₂, which should shift nothing, yet its vacuum step lies 0.26 ± 0.05 V from that of the stack with no layer, for an unknown cause. So the zero of these shifts is unsure by about that much, and those from the blank were mostly more negative than the measured ones. This layer's mean shift is negative from the blank and positive from the stack with no layer, so the calculation doesn't show which way it moves a threshold.", "threshold_shift_of_all_cells_V": {"mean": -0.108, "standard_error": 0.071, "cells": 127, "mean_from_the_stack_with_no_layer": 0.156}, "r2SCAN": {"vacuum_step_hafnia_less_silica_eV": -1.205, "slab_gap_eV": 4.002, "highest_filled_state_shares": {"Si": 0.0, "O": 0.95, "Hf": 0.02, "Al": 0.02, "Sc": 0.01}, "lowest_empty_state_shares": {"Si": 0.0, "O": 0.39, "Hf": 0.6, "Al": 0.0, "Sc": 0.01}, "threshold_shift_V": -0.77, "largest_force_left_eV_per_angstrom": 0.09, "dopants": {"Al": {"effective_coordination_number": 3.94, "oxygen_bond_angstrom": 1.774, "share_of_its_oxygens_on_Si": 0.27, "share_of_its_oxygens_on_Hf": 0.73}, "Sc": {"effective_coordination_number": 5.05, "oxygen_bond_angstrom": 2.076, "share_of_its_oxygens_on_Si": 0.11, "share_of_its_oxygens_on_Hf": 0.89}}, "Si_O_Si_bridges": 46, "oxygens_on_one_Si": 5, "O_O_bonds": 0}, "structure_from_the_learned_potentials": {"cell_angstrom": [10.5, 10.5, 29.0], "elements": "Si Si O O O Si O Si Si O O Si O O Si O O O O O O Si O O Si Si Si Si O O O Si O O O O Si O Si O O O O O Si O O O Si O O Si O Si O O Si O O O Si O Si O O O O O Si O Si O O O O Hf O Hf O Hf O O Hf O Hf Hf O O Hf O O O Hf O Hf O Hf O O O Hf O Hf O Hf Hf O Hf O O O O O O O O O O O O Hf O O O O Hf Hf O O Hf O O O Hf Hf Hf O Hf O O Hf O O O O O O Al Sc Sc Al Al Sc O O O O O O Al O O O Sc", "tags": "01101100010001111011011010111101100111011111110010010011101000001100010021211111222212222112121221111122111221211121212122121212122221222111221111111111111111111111", "positions_angstrom": [[5.265, 9.789, 6.429], [7.565, 5.79, 9.523], [1.567, 5.963, 13.644], [4.364, 3.748, 6.834], [8.793, 5.432, 10.567], [1.369, 6.669, 12.228], [2.082, 4.79, 7.485], [4.171, 7.804, 8.443], [0.012, 1.104, 7.156], [4.149, 9.684, 11.981], [4.382, 6.175, 8.162], [0.307, 8.926, 6.165], [2.952, 1.602, 7.639], [0.202, 1.653, 13.248], [9.381, 8.462, 11.617], [8.339, 2.856, 13.182], [6.943, 5.014, 12.343], [5.263, 8.869, 7.807], [10.209, 3.454, 11.47], [9.618, 9.954, 12.249], [6.665, 4.502, 8.955], [4.136, 8.111, 11.596], [1.807, 2.934, 9.372], [0.81, 10.486, 6.268], [0.269, 0.05, 13.248], [8.231, 9.89, 6.402], [0.86, 5.114, 14.803], [6.872, 6.689, 12.242], [6.292, 6.848, 16.588], [1.731, 10.259, 12.588], [0.596, 0.721, 8.654], [7.128, 3.435, 12.31], [10.404, 4.065, 14.074], [3.448, 6.298, 5.793], [4.139, 8.991, 5.503], [8.016, 7.884, 12.228], [3.005, 0.322, 11.771], [7.112, 2.78, 10.828], [2.056, 1.378, 8.972], [2.747, 7.433, 11.982], [9.381, 8.338, 9.993], [2.016, 4.324, 15.672], [6.648, 6.672, 10.52], [10.481, 2.188, 16.884], [10.25, 4.758, 10.528], [3.562, 1.715, 12.341], [1.498, 8.148, 5.374], [10.365, 4.466, 8.961], [9.944, 3.006, 12.992], [6.758, 9.815, 5.743], [2.825, 8.132, 7.584], [5.922, 3.373, 9.871], [8.307, 6.558, 8.254], [2.994, 7.885, 5.977], [4.218, 8.017, 10.007], [2.717, 0.525, 10.174], [4.373, 3.094, 12.494], [8.932, 0.849, 6.793], [0.12, 7.671, 12.302], [9.318, 9.075, 5.476], [3.603, 5.219, 7.054], [0.397, 2.699, 7.046], [4.455, 2.186, 7.441], [5.073, 0.924, 6.604], [4.755, 3.704, 11.001], [1.006, 5.653, 11.018], [5.297, 2.321, 8.84], [10.45, 8.149, 7.583], [1.056, 3.74, 8.154], [5.325, 7.429, 12.527], [9.045, 8.014, 8.413], [8.076, 9.159, 7.835], [2.039, 5.709, 23.567], [5.504, 1.96, 19.707], [9.034, 5.709, 23.563], [2.111, 8.53, 18.231], [9.142, 7.05, 19.973], [3.542, 5.777, 19.495], [3.775, 10.017, 17.738], [7.211, 0.904, 19.384], [9.028, 2.9, 23.623], [2.033, 0.459, 23.573], [0.286, 1.751, 23.201], [0.29, 0.497, 21.617], [9.006, 3.43, 17.687], [9.041, 9.588, 22.103], [9.039, 0.46, 23.574], [0.285, 3.224, 21.814], [3.787, 6.999, 23.199], [8.041, 1.044, 15.321], [6.954, 7.707, 18.982], [5.536, 8.149, 23.626], [7.504, 5.883, 19.569], [5.532, 0.459, 23.559], [5.388, 7.386, 14.885], [7.294, 0.492, 21.616], [2.037, 4.337, 22.095], [9.016, 4.46, 19.981], [2.07, 9.888, 19.9], [3.414, 4.527, 17.953], [6.702, 2.497, 15.371], [5.443, 9.883, 19.79], [9.032, 4.334, 22.097], [7.272, 5.745, 21.617], [0.256, 5.84, 19.495], [3.812, 0.761, 19.49], [0.102, 10.147, 14.815], [5.53, 4.339, 22.099], [2.039, 2.901, 23.624], [0.185, 7.454, 18.062], [2.037, 8.151, 23.625], [5.219, 1.196, 15.547], [3.867, 2.045, 17.804], [1.816, 1.896, 19.212], [7.291, 8.47, 21.814], [0.351, 10.142, 17.782], [5.532, 5.707, 23.577], [9.028, 9.918, 19.968], [3.774, 0.49, 21.611], [0.37, 4.396, 18.013], [5.537, 9.58, 22.096], [5.529, 2.899, 23.624], [1.954, 7.056, 19.666], [3.788, 8.466, 21.806], [7.292, 10.055, 17.829], [3.782, 1.75, 23.193], [1.898, 3.097, 17.521], [3.784, 3.213, 21.798], [5.562, 4.92, 19.685], [7.286, 6.998, 23.201], [0.29, 8.47, 21.804], [0.291, 5.746, 21.612], [7.279, 3.219, 21.804], [0.208, 0.72, 19.503], [0.289, 7.003, 23.195], [2.038, 9.587, 22.097], [3.791, 5.742, 21.615], [5.568, 8.612, 17.898], [5.189, 3.883, 16.0], [2.189, 1.298, 16.118], [7.282, 1.753, 23.195], [9.042, 8.149, 23.626], [1.977, 4.598, 20.074], [9.05, 1.873, 19.206], [5.643, 9.138, 15.841], [1.757, 8.353, 16.293], [3.981, 7.476, 18.342], [0.568, 0.606, 16.24], [8.889, 8.478, 18.573], [8.029, 6.004, 15.867], [0.132, 7.732, 16.275], [3.782, 4.612, 15.169], [7.619, 9.806, 15.834], [7.059, 6.639, 14.07], [10.339, 6.122, 15.581], [7.056, 2.481, 17.672], [8.16, 3.949, 15.817], [5.891, 2.772, 13.196], [3.689, 4.087, 13.494], [3.836, 0.829, 16.472], [8.896, 8.236, 16.318], [8.303, 5.419, 17.796], [3.869, 6.327, 15.173], [5.253, 3.47, 18.083]]}, "structure_after_r2SCAN": {"cell_angstrom": [10.5, 10.5, 29.0], "elements": "Si Si O O O Si O Si Si O O Si O O Si O O O O O O Si O O Si Si Si Si O O O Si O O O O Si O Si O O O O O Si O O O Si O O Si O Si O O Si O O O Si O Si O O O O O Si O Si O O O O Hf O Hf O Hf O O Hf O Hf Hf O O Hf O O O Hf O Hf O Hf O O O Hf O Hf O Hf Hf O Hf O O O O O O O O O O O O Hf O O O O Hf Hf O O Hf O O O Hf Hf Hf O Hf O O Hf O O O O O O Al Sc Sc Al Al Sc O O O O O O Al O O O Sc", "tags": "01101100010001111011011010111101100111011111110010010011101000001100010021211111222212222112121221111122111221211121212122121212122221222111221111111111111111111111", "positions_angstrom": [[5.265, 9.789, 6.429], [7.542, 5.802, 9.51], [1.389, 6.018, 13.599], [4.364, 3.748, 6.834], [8.76, 5.454, 10.558], [1.251, 6.754, 12.198], [2.082, 4.79, 7.485], [4.171, 7.804, 8.443], [0.012, 1.104, 7.156], [4.07, 9.716, 12.014], [4.382, 6.175, 8.162], [0.307, 8.926, 6.165], [2.952, 1.602, 7.639], [0.132, 1.704, 13.244], [9.28, 8.526, 11.583], [8.255, 2.819, 13.082], [6.894, 5.044, 12.291], [5.263, 8.869, 7.807], [10.206, 3.481, 11.436], [9.503, 10.05, 12.131], [6.665, 4.502, 8.955], [4.025, 8.162, 11.568], [1.81, 2.933, 9.368], [0.81, 10.486, 6.268], [0.143, 0.099, 13.169], [8.231, 9.89, 6.402], [0.612, 5.206, 14.73], [6.78, 6.724, 12.197], [6.019, 6.95, 16.455], [1.622, 10.308, 12.541], [0.596, 0.721, 8.654], [7.038, 3.461, 12.294], [10.177, 4.136, 14.017], [3.448, 6.298, 5.793], [4.139, 8.991, 5.503], [7.914, 7.937, 12.176], [2.933, 0.354, 11.771], [7.015, 2.774, 10.83], [2.056, 1.378, 8.972], [2.634, 7.508, 11.968], [9.352, 8.355, 9.975], [1.759, 4.395, 15.581], [6.595, 6.693, 10.469], [10.136, 2.243, 16.816], [10.218, 4.792, 10.51], [3.482, 1.754, 12.326], [1.498, 8.148, 5.374], [10.365, 4.466, 8.961], [9.845, 3.032, 12.935], [6.758, 9.815, 5.743], [2.825, 8.132, 7.584], [5.874, 3.4, 9.86], [8.307, 6.558, 8.254], [2.994, 7.885, 5.977], [4.137, 8.07, 9.991], [2.716, 0.524, 10.165], [4.254, 3.159, 12.44], [8.932, 0.849, 6.793], [0.014, 7.765, 12.3], [9.318, 9.075, 5.476], [3.603, 5.219, 7.054], [0.397, 2.699, 7.046], [4.455, 2.186, 7.441], [5.073, 0.924, 6.604], [4.67, 3.748, 10.948], [0.933, 5.747, 10.976], [5.297, 2.321, 8.84], [10.45, 8.149, 7.583], [1.056, 3.74, 8.154], [5.209, 7.43, 12.435], [9.045, 8.014, 8.413], [8.076, 9.159, 7.835], [1.656, 5.792, 23.401], [5.135, 2.029, 19.573], [8.652, 5.792, 23.398], [1.762, 8.601, 18.094], [8.76, 7.135, 19.831], [3.175, 5.865, 19.348], [3.416, 10.097, 17.583], [6.847, 0.968, 19.231], [8.645, 2.983, 23.457], [1.651, 0.542, 23.407], [-0.097, 1.834, 23.035], [-0.093, 0.58, 21.451], [8.674, 3.518, 17.612], [8.658, 9.671, 21.938], [8.657, 0.543, 23.409], [-0.098, 3.306, 21.649], [3.404, 7.082, 23.033], [7.749, 1.094, 15.229], [6.572, 7.793, 18.847], [5.153, 8.232, 23.46], [7.121, 5.982, 19.418], [5.149, 0.542, 23.394], [5.141, 7.441, 14.748], [6.912, 0.575, 21.451], [1.655, 4.42, 21.93], [8.646, 4.538, 19.812], [1.696, 9.961, 19.749], [3.081, 4.596, 17.834], [6.402, 2.546, 15.348], [5.077, 9.959, 19.624], [8.649, 4.417, 21.931], [6.89, 5.828, 21.451], [-0.118, 5.936, 19.333], [3.439, 0.839, 19.339], [-0.126, 10.158, 14.706], [5.147, 4.422, 21.934], [1.656, 2.984, 23.458], [-0.186, 7.542, 17.912], [1.654, 8.234, 23.459], [4.898, 1.264, 15.437], [3.508, 2.122, 17.664], [1.466, 1.964, 19.098], [6.908, 8.552, 21.648], [0.021, 10.207, 17.628], [5.149, 5.79, 23.412], [8.659, 9.998, 19.801], [3.392, 0.573, 21.446], [0.022, 4.492, 17.851], [5.154, 9.664, 21.93], [5.146, 2.982, 23.458], [1.582, 7.138, 19.516], [3.405, 8.549, 21.64], [6.941, 10.11, 17.671], [3.399, 1.833, 23.027], [1.557, 3.17, 17.41], [3.401, 3.296, 21.632], [5.193, 4.997, 19.557], [6.903, 7.082, 23.035], [-0.093, 8.552, 21.638], [-0.092, 5.83, 21.446], [6.896, 3.302, 21.639], [-0.158, 0.797, 19.341], [-0.093, 7.086, 23.029], [1.655, 9.67, 21.932], [3.408, 5.826, 21.449], [5.206, 8.693, 17.738], [4.893, 3.953, 15.927], [1.838, 1.394, 15.987], [6.899, 1.836, 23.029], [8.659, 8.232, 23.461], [1.596, 4.683, 19.905], [8.682, 1.951, 19.099], [5.28, 9.207, 15.668], [1.46, 8.377, 16.164], [3.64, 7.556, 18.227], [0.225, 0.694, 16.11], [8.508, 8.547, 18.418], [7.781, 6.08, 15.754], [-0.188, 7.839, 16.129], [3.516, 4.681, 15.07], [7.275, 9.854, 15.68], [6.876, 6.706, 13.985], [10.06, 6.214, 15.456], [6.71, 2.528, 17.558], [7.868, 4.008, 15.719], [5.76, 2.871, 13.174], [3.505, 4.153, 13.393], [3.486, 0.916, 16.326], [8.576, 8.315, 16.157], [7.962, 5.51, 17.675], [3.629, 6.392, 15.054], [4.898, 3.541, 17.99]]}, "run_times": ["melt and quench of 2 cells with the learned potential PET-MAD, 64 runs (164 atoms): 2,060 to 5,225 s each on 4 vCPUs (AMD EPYC, Intel Xeon).", "r²SCAN relaxation, 128 runs (164 atoms): 98 to 963 s each on 16 vCPUs (AMD EPYC, Intel Xeon).", "HSE06 single point, 4 runs (164 atoms): 377 to 1,376 s each on 16 vCPUs (AMD EPYC, Intel Xeon)."]}